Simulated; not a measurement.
{"formula": "Pd2CrSe2", "space_group": "Ibam", "property": "relaxed structure and formation energy", "method": {"name": "r²SCAN", "program": "dft", "known_error": "On magnetic metals in our tests, it missed measured formation enthalpies by 0.08 eV per atom and volumes by 2% on average. Its competing phases and elements may have used any of our builds. Put on one zero, their energies agreed within 0.13 meV per atom in nine of ten, but about one magnetic run in fifty ended in another state."}, "notes": ["A learned potential took the relaxation's first steps, and DFT finished it. No distortion of lower symmetry was looked for, except any that an order of spins or orbitals brings, so the crystal may be unstable against one.", "The hull is built from a list of measured and predicted phases of these elements, in the same method. Most of those were relaxed by a learned potential and then loosely by DFT, which in a few left the potential's cell as it was.", "In our tests the cohesive energies of 22 transition metals missed by 0.4 eV per atom on average, and a compound carries its elements' errors in proportion.", "The states at the Fermi level are averaged over about 0.1 eV.", "Our list of phases has no other structure of this formula, so none was compared.", "r²SCAN can give a metal moments that are too large, or that the real one lacks, and can choose the wrong order."], "values": {"formation_energy_eV_per_atom": -0.308, "energy_above_hull_meV_per_atom": 196, "cohesive_energy_eV_per_atom": 3.66, "band_gap_eV": 0.0, "states_at_fermi_level_per_eV_per_atom": 0.3, "unenhanced_sommerfeld_coefficient_mJ_per_K2_per_mol_of_atoms": 0.71, "density_g_per_cm3": 8.24, "volume_Å3_per_atom": 17.04, "magnetic_order": "antiferromagnetic", "kind_of_order_is_decided_in_this_method": true, "net_moment_μB_per_formula_unit": 0.0, "dimensions_of_bonding": 3, "is_polar": false, "nearest_neighbours_Å": {"Cr–Se": 2.45, "Pd–Se": 2.5}, "neighbours": {"Pd": "5 Se at 2.50 to 2.92 Å, 3 Pd (1 at 2.74 and 2 at 3.03 Å) and 2 Cr at 2.86 Å", "Cr": "4 Se at 2.45 Å, 2 Cr at 2.65 Å and 4 Pd at 2.86 Å [CrSe₄ tetrahedron, angles 98 to 117°]", "Se": "2 Cr at 2.45 Å and 5 Pd at 2.50 to 2.92 Å"}, "lowest_mixture_of_other_formulas": [{"formula": "Cr2Se3", "space_group": "R-3", "share_of_atoms": 0.5, "formation_energy_eV_per_atom": -0.834, "structure_is_from": "the Materials Project"}, {"formula": "Pd4Se", "space_group": "P-42_1c", "share_of_atoms": 0.5, "formation_energy_eV_per_atom": -0.174, "structure_is_from": "the Materials Project"}], "energy_above_that_mixture_meV_per_atom": 196}, "structure": {"cell": {"a": 6.003, "b": 10.73, "c": 5.29}, "sites": [["Pd", "8j", 0.1236, 0.3928, 0], ["Cr", "4a", 0, 0, 0.25], ["Se", "8j", 0.2144, 0.1497, 0]], "relaxed_in": "r²SCAN", "before_relaxation": {"source": "a calculated one from the Alexandria database", "space_group": "Ibam", "cell": {"a": 5.817, "b": 10.859, "c": 5.284}, "sites": [["Pd", "8j", 0.1136, 0.3916, 0], ["Cr", "4a", 0, 0, 0.25], ["Se", "8j", 0.1898, 0.1506, 0]]}}, "notes_on_the_results": {"notes": ["Through its 5 Se, Pd shares edges with 7 Pd and 2 Cr, and corners with 6 Pd (Pd–Se–Pd 112 to 172°) and 6 Cr. Through its 4 Se, Cr shares edges with 4 Pd and 2 Cr, and corners with 12 Pd.", "The formation energy is relative to fcc Pd (ferromagnetic in r²SCAN, unlike the real metal; the moments lower that metal by about 10 meV per Pd atom), antiferromagnetic bcc Cr and trigonal Se."]}, "run_times": {"relaxation_and_ground_state": ["The learned potential PET-OMat, first guess at the structure, which DFT may not use (10 atoms): 9 s on 4 vCPUs (AMD EPYC).", "r²SCAN single point, 7 runs (10 atoms): from 12 s (200 k-points, light settings) to 30 s (200 k-points, spin-polarised, light settings) on 4 vCPUs (Intel Xeon), summing to 2.5 min.", "r²SCAN single point, 8 runs (spin-polarised): from 10 s (20 atoms, 100 k-points, light settings) to 33 s (20 atoms, 128 k-points, light settings) on 16 vCPUs (AMD EPYC), summing to 2.6 min.", "r²SCAN relaxation, 4 runs (10 atoms, 240 k-points): from 13 s (spin-polarised, 2 steps) to 20 s (spin-polarised, 7 steps) on 16 vCPUs (AMD EPYC), summing to 65 s.", "r²SCAN single point with band energies (10 atoms, 576 k-points, bands at 207 k-points, spin-polarised): 43 s on 16 vCPUs (AMD EPYC).", "Together these used 81 vCPU-minutes."]}}